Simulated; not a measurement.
{"film": "organosilicate glass (SiCOH) with one methyl group to each Si", "guest": "Nb", "charge": "+1", "method": "Plane-wave PAW DFT in our DFT code, at Γ, in fixed periodic cells with one added atom of the guest. Many starts were proposed by a learned potential, and r²SCAN found every structure here, with a cutoff of 330 eV, coarse grids and a held total spin. Energies are single points at those structures, with a free spin and the program's search for lower electronic states, in r²SCAN, r²SCAN+rVV10 and PBEsol at 570 eV, and in HSE06 and DD-PBE0 at 510 eV. (The cutoffs are smooth, and the program's warnings quote their upper ends, 10% higher.) Another method may prefer another site, spin or path than r²SCAN's. DD-PBE0 is PBE0 with 1/ε∞ of exact exchange, here 0.47. A full shell with a wide gap was tested for a magnetic state only in r²SCAN. There is no spin–orbit coupling, and no thermal or zero-point term. A cell's highest filled and lowest empty Kohn–Sham levels are given where they lie at the guest, shifted for its images, which can put them outside the gap.", "cells": "The film is modelled by 5 periodic cells, with no surface, which were chosen from 12 for a low energy and a wide gap. Each was built from chosen groups, with no dangling bond, by Wooten, Winer and Weaire's bond switching on our own rough springs, at a chosen 1.3 g/cm³, so its chemistry is assumed, and a deposited film has more defects. The learned potential PET-MAD-S 1.6 then relaxed each, with or without a brief anneal, and kept whichever of 70 or more local disturbances lowered it, and r²SCAN+rVV10 relaxed it to zero stress. This record uses 3 of them.", "check_against_measurements": "This film and charge haven't been checked. In the method's main check, which it missed, singly charged ions' barriers in SiO₂ and As₂Se₃ were about a quarter too low. Six looser comparisons were from 56% too low to 31% too high, and four disputed or doubtful measurements were missed by factors of 2 to 9.", "known_errors": "Cells' barriers scatter by a median 21% of their mean. A missed chain leaves a barrier too high, and a missed site too low. Searched twice as hard from another seed, 11 barriers under 2.8 eV moved by a mean of 7% (37% at worst). Higher ones are usually too high: 11 moved by a mean of 12% (39% at worst), mostly downwards. The RPA, at r²SCAN's structures, differed from 113 full shells' barriers by a mean of 4%, and VASP's r²SCAN from 14 barriers by 1%. In cells four times as large, 9 barriers at charge +1 moved by a mean of 1.4%, and 3 other saddles weren't found again. Real films have rarer and deeper traps, and other defects, than a few small cells do.", "film_alone": {"atoms_in_a_cell": {"Si": 22, "C": 22, "O": 33, "H": 66}, "density_g_per_cm3": 1.5, "r²SCAN_permittivity_at_Γ_as_a_median_of_three_cells": {"static": 3.07, "optical": 2.14}, "gap_at_Γ_eV": {"r²SCAN": 6.06, "r²SCAN+rVV10": 5.91, "PBEsol": 5.47, "HSE06": 6.88, "DD-PBE0": 9.55}}, "definitions": "A cell's barrier is the highest top on the lowest chain of hops found that takes the guest from its lowest site to a site at least 10 Å away, and counts from the lowest site. The search, in r²SCAN, pulled the guest from the low sites in many directions, ran elastic bands between some of them, converged the saddles that mattered, and relaxed to both sides of each. The other methods were run only at the first site and r²SCAN's one or two highest tops, so they can miss their own highest. It's that atom's own barrier, with no field and no other defect. The charge is the whole cell's, and the barrier has no correction for its images. The film's strain energy is that of its atoms as they stand, with the guest taken away, over the untouched film. Its lasting change compares the last site with the first, each emptied and relaxed. Two of the film's atoms count as bonded up to 0.33 Å over their covalent radii's sum, unless both are Si, Ge, B or P and they share two or more N, O or C neighbours. A bond is listed as broken or made only if their distance also changes by over 0.5 Å, and a metal's contacts with metals, Si or Ge aren't listed.", "this_charge's_mean_energy_over_the_stablest_at_mid-gap_eV": {"r²SCAN": 0.0, "HSE06": 0.0}, "mean_barrier_eV": {"PBEsol": 2.52, "HSE06": 2.68, "DD-PBE0": 2.87}, "methods_spread_percent_of_r²SCAN's": 13, "methods_agree_on_the_cells'_order": true, "rates": {"about": "log₁₀ of the rate a second of such a move, from each method's mean barrier, with an assumed prefactor of 10¹³ a second, no field, and the film and the charge unchanged. An error of 0.2 eV is 1.5 powers of ten at 400 °C.", "100 °C": {"r²SCAN": -23.1, "r²SCAN+rVV10": -23.1, "PBEsol": -21.0, "HSE06": -23.2, "DD-PBE0": -25.8, "r²SCAN's_slowest_and_fastest_cells": [-31.4, -13.8]}, "400 °C": {"r²SCAN": -7.0, "r²SCAN+rVV10": -7.0, "PBEsol": -5.9, "HSE06": -7.1, "DD-PBE0": -8.5, "r²SCAN's_slowest_and_fastest_cells": [-11.6, -1.9]}}, "by_cell": {"cell 1": {"search": "228 pulls (18 of them drawing together atoms of the film that had lost a bond) and 7 bands met 216 sites and 8 converged saddles, in 13,729 force calls, of which the last 4,288 gained little or nothing.", "barrier_eV": {"r²SCAN": 2.74, "r²SCAN+rVV10": 2.77, "PBEsol": 2.38, "HSE06": 2.7, "DD-PBE0": 3.05}, "r²SCAN": {"lowest_site": {"film's_bonds_changed": {"broken": {"C–H": 1}}, "neighbours_Å": "H 1.77, C 2.21, O 2.29, O 2.30, O 2.34, O 2.48, O 2.64", "guest's_Bader_charge_e": 1.76, "cell's_moment_μB": 2.0, "guest's_Hirshfeld_moment_μB": 1.64, "highest_filled_level": {"over_the_film's_valence_edge_eV": 1.98, "share_on_the_guest": 0.71}, "lowest_empty_level": {"over_the_film's_valence_edge_eV": 3.87, "share_on_the_guest": 0.66}, "film's_strain_energy_eV": 6.23, "atoms_within_3.6_Å_of_the_guest_xyz": "H -1.32 0.65 0.99; C 0.39 -1.73 1.31; O -1.52 -0.96 -1.41; O 1.75 1.24 -0.85; O 1.19 0.71 1.89; O -1.23 1.54 -1.51; O 1.75 -1.13 -1.62; H -0.56 -1.90 1.82; H 0.75 -2.68 0.90; Si 1.56 -0.86 2.36; Si -2.32 0.39 -2.00; Si 2.82 0.10 -1.46; Si 1.78 2.90 -0.59; Si -1.52 -2.62 -1.73; Si -1.13 3.17 -1.19; H -1.16 3.14 1.24"}, "highest_top": {"distance_from_the_lowest_site_Å": 8.3, "film's_bonds_changed_since_then": {"broken": {"Si–O": 1}, "made": {"C–H": 1}}, "neighbours_Å": "O 1.88, O 2.18, Si 2.57, O 2.63, O 2.71", "guest's_Bader_charge_e": 1.54, "cell's_moment_μB": 2.0, "guest's_Hirshfeld_moment_μB": 1.65, "highest_filled_level": {"over_the_film's_valence_edge_eV": 1.65, "share_on_the_guest": 0.72}, "lowest_empty_level": {"over_the_film's_valence_edge_eV": 2.9, "share_on_the_guest": 0.73}, "film's_strain_energy_eV": 7.5, "atoms_within_3.6_Å_of_the_guest_xyz": "O 0.57 0.09 -1.79; O 0.60 -1.30 1.64; Si -2.28 1.17 0.19; O 2.15 -1.45 -0.43; O 2.01 1.69 0.68; Si 1.38 -1.35 -1.92; Si 2.23 -1.62 1.21; O 0.21 -2.45 -1.88; Si -0.68 -1.75 2.68; H -2.82 0.31 -2.02; O -1.74 -2.49 1.76; O -2.16 2.77 -0.11; O -2.89 1.02 1.72; O 0.42 3.48 -0.34; O -1.28 -0.41 3.30; O 3.04 -0.38 1.86"}, "hops": [{"top_eV": 1.62, "top_is": "the highest point of a pull or a band, as no saddle converged", "neighbours_at_the_top_Å": "H 1.92, O 2.25, O 2.31, O 2.50", "next_site_eV": 0.92, "neighbours_there_Å": "O 2.23, O 2.24, O 2.25, O 2.26", "guest_moves_Å": 1.7, "film's_largest_move_Å": 2.5, "lesser_sites_passed": 2}, {"top_eV": 1.85, "top_is": "the highest point of a pull or a band, as no saddle converged", "neighbours_at_the_top_Å": "H 2.10, H 2.23, O 2.43, O 2.52, O 2.72", "next_site_eV": 0.88, "neighbours_there_Å": "H 1.75, H 2.12, C 2.25, O 2.29, O 2.42, O 2.47, O 2.62", "guest_moves_Å": 2.5, "film's_largest_move_Å": 2.1, "lesser_sites_passed": 2}, {"top_eV": 2.08, "top_is": "the highest point of a pull or a band, as no saddle converged", "neighbours_at_the_top_Å": "H 1.77, O 2.30, O 2.36, O 2.44, O 2.66", "next_site_eV": 0.51, "neighbours_there_Å": "H 1.75, C 2.28, O 2.35, O 2.36, O 2.38, O 2.39, O 2.53", "guest_moves_Å": 0.7, "film's_largest_move_Å": 2.9, "lesser_sites_passed": 1}, {"top_eV": 1.68, "top_is": "the highest point of a pull or a band, as no saddle converged", "neighbours_at_the_top_Å": "H 1.75, O 2.28, C 2.30, O 2.31, O 2.33, O 2.84", "next_site_eV": 0.94, "neighbours_there_Å": "H 1.75, O 2.31, O 2.33, O 2.34, O 2.34, C 2.35, O 2.46", "guest_moves_Å": 1.7, "film's_largest_move_Å": 2.1, "lesser_sites_passed": 2}, {"top_eV": 1.2, "top_is": "the highest point of a pull or a band, as no saddle converged", "neighbours_at_the_top_Å": "O 2.21, O 2.27, O 2.31", "next_site_eV": 0.78, "neighbours_there_Å": "O 2.00, O 2.35, O 2.36, O 2.37, O 2.38, Si 2.57, O 2.74", "guest_moves_Å": 2.1, "film's_largest_move_Å": 2.4, "lesser_sites_passed": 2}, {"top_eV": 2.74, "top_is": "the highest point of a pull or a band, as no saddle converged", "neighbours_at_the_top_Å": "O 1.88, O 2.18, Si 2.57, O 2.63, O 2.71", "next_site_eV": 1.92, "neighbours_there_Å": "O 1.87, O 2.28, O 2.30, Si 2.63", "guest_moves_Å": 4.0, "film's_largest_move_Å": 3.4, "lesser_sites_passed": 1}], "film's_bonds_changed_at_the_end": {"broken": {"Si–O": 1}, "made": {"C–H": 1}}, "lasting_change_in_the_film_eV": 0.16}}, "cell 2": {"search": "156 pulls (8 of them drawing together atoms of the film that had lost a bond) and 5 bands met 144 sites and 13 converged saddles, in 9,369 force calls, of which the last 7,606 gained little or nothing.", "barrier_eV": {"r²SCAN+rVV10": 3.28, "PBEsol": 3.66, "HSE06": 3.44, "DD-PBE0": 3.57}, "r²SCAN": {"lowest_site": {"film's_bonds_changed": {"broken": {"C–H": 1}}, "neighbours_Å": "H 1.77, C 2.16, O 2.21, O 2.33, O 2.38, H 2.52", "guest's_Bader_charge_e": 1.72, "cell's_moment_μB": 2.0, "guest's_Hirshfeld_moment_μB": 1.71, "highest_filled_level": {"over_the_film's_valence_edge_eV": 1.49, "share_on_the_guest": 0.71}, "lowest_empty_level": {"over_the_film's_valence_edge_eV": 3.0, "share_on_the_guest": 0.6}, "film's_strain_energy_eV": 5.72, "atoms_within_3.6_Å_of_the_guest_xyz": "H 1.61 -0.06 0.73; C 0.34 1.06 -1.85; O -1.27 -0.44 1.76; O -0.54 -2.26 0.25; O -0.56 2.30 0.29; H 1.42 0.85 -1.76; H -1.95 -0.57 -1.50; H -2.51 0.74 -0.37; H -0.01 0.76 -2.84; Si -0.08 2.73 -1.27; C -2.82 -0.04 -1.07; Si -1.67 -2.04 1.46; H 1.20 0.86 3.08; Si -1.24 0.52 3.17"}, "highest_top": {"distance_from_the_lowest_site_Å": 10.3, "film's_bonds_changed_since_then": "none", "neighbours_Å": "H 1.76, H 2.12, O 2.25, H 2.32, H 2.42", "guest's_Bader_charge_e": 1.31, "cell's_moment_μB": 2.0, "guest's_Hirshfeld_moment_μB": 2.53, "highest_filled_level": {"over_the_film's_valence_edge_eV": 1.18, "share_on_the_guest": 0.67}, "film's_strain_energy_eV": 5.17, "atoms_within_3.6_Å_of_the_guest_xyz": "H -0.53 -0.07 1.67; H -0.74 1.96 -0.33; O -2.05 -0.76 -0.55; H 0.77 -0.83 -2.03; H 0.18 2.04 1.29; C -0.62 2.46 0.67; C 1.48 -1.59 -1.66; H 2.35 -1.12 -1.20; O 1.11 -2.86 0.83; Si 0.77 -3.06 -0.74; O -0.85 -3.04 -0.88; Si -2.01 -2.12 -1.55; Si -3.34 -0.31 0.47; H 1.40 -0.61 3.05; O -3.12 1.23 0.88; H -0.29 3.46 0.36; H 2.77 1.79 1.27"}, "hops": [{"top_eV": 2.12, "top_is": "the highest point of a pull or a band, as no saddle converged", "neighbours_at_the_top_Å": "H 1.74, C 2.19, O 2.19, H 2.25, O 2.80", "next_site_eV": 1.2, "neighbours_there_Å": "H 1.76, H 2.19, C 2.26, O 2.28, O 2.32, H 2.32, H 2.38", "guest_moves_Å": 2.9, "film's_largest_move_Å": 3.7}, {"top_eV": 3.23, "top_is": "the highest point of a pull or a band, as no saddle converged", "neighbours_at_the_top_Å": "H 1.72, H 2.10, O 2.27, O 2.33, H 2.38, O 2.44, O 2.50", "next_site_eV": 2.69, "neighbours_there_Å": "H 1.77, H 2.19, H 2.19, O 2.30, O 2.34, O 2.50", "guest_moves_Å": 2.2, "film's_largest_move_Å": 1.4}, {"top_eV": 3.21, "neighbours_at_the_top_Å": "H 1.75, H 2.15, H 2.25, O 2.27, O 2.29", "next_site_eV": 2.6, "neighbours_there_Å": "H 1.79, H 2.16, O 2.25, O 2.29, O 2.59", "guest_moves_Å": 3.7, "film's_largest_move_Å": 5.2, "lesser_sites_passed": 3}, {"top_eV": 3.08, "neighbours_at_the_top_Å": "H 1.77, O 2.20, O 2.25, O 2.43", "next_site_eV": 2.78, "neighbours_there_Å": "H 1.75, H 2.18, H 2.21, O 2.25, O 2.30, H 2.43", "guest_moves_Å": 2.0, "film's_largest_move_Å": 2.7, "lesser_sites_passed": 1}, {"top_eV": 2.95, "neighbours_at_the_top_Å": "H 1.75, H 2.13, H 2.24, O 2.28, O 2.66, O 2.78", "next_site_eV": 2.74, "neighbours_there_Å": "H 1.76, H 2.18, H 2.21, O 2.32, O 2.35, H 2.50", "guest_moves_Å": 0.4, "film's_largest_move_Å": 1.3, "lesser_sites_passed": 1}, {"neighbours_at_the_top_Å": "H 1.76, H 2.12, O 2.25, H 2.32, H 2.42", "next_site_eV": 0.6, "neighbours_there_Å": "H 1.74, C 2.15, H 2.16, O 2.20, O 2.41", "guest_moves_Å": 3.4, "film's_largest_move_Å": 4.5}], "film's_bonds_changed_at_the_end": "none", "lasting_change_in_the_film_eV": 0.0}}, "cell 3": {"search": "4 paths that a learned potential proposed, 293 pulls (19 of them drawing together atoms of the film that had lost a bond) and 12 bands met 240 sites and 20 converged saddles, in 18,546 force calls, of which the last 4,426 gained little or nothing.", "barrier_eV": {"r²SCAN": 1.99, "r²SCAN+rVV10": 1.97, "PBEsol": 1.5, "HSE06": 1.9, "DD-PBE0": 1.98}, "r²SCAN": {"lowest_site": {"film's_bonds_changed": {"broken": {"C–H": 1}}, "neighbours_Å": "H 1.76, C 2.17, O 2.19, O 2.29, O 2.35", "guest's_Bader_charge_e": 1.7, "cell's_moment_μB": 2.0, "guest's_Hirshfeld_moment_μB": 1.7, "highest_filled_level": {"over_the_film's_valence_edge_eV": 1.84, "share_on_the_guest": 0.71}, "lowest_empty_level": {"over_the_film's_valence_edge_eV": 3.61, "share_on_the_guest": 0.6}, "film's_strain_energy_eV": 5.74, "atoms_within_3.6_Å_of_the_guest_xyz": "H 0.03 -0.52 -1.68; C -1.20 -1.15 1.40; O 1.93 0.53 0.88; O -1.32 1.87 0.02; O 1.49 -1.80 0.21; H -0.57 -1.32 2.28; H -2.05 -0.55 1.71; Si 2.79 -0.91 0.69; O 0.63 2.66 1.53; H -2.30 -0.04 -2.21; Si -0.99 2.78 1.40; Si -1.74 -2.76 0.72; Si 2.01 1.90 1.88; Si -2.49 2.20 -1.17; Si 1.11 -3.39 -0.20; C -2.30 1.00 -2.54"}, "highest_top": {"distance_from_the_lowest_site_Å": 3.0, "film's_bonds_changed_since_then": {"made": {"C–H": 1}}, "neighbours_Å": "H 1.99, H 2.00, H 2.05, O 2.27, O 2.32, O 2.36", "guest's_Bader_charge_e": 1.17, "cell's_moment_μB": 2.0, "guest's_Hirshfeld_moment_μB": 1.58, "highest_filled_level": {"over_the_film's_valence_edge_eV": 2.61, "share_on_the_guest": 0.44}, "lowest_empty_level": {"over_the_film's_valence_edge_eV": 4.01, "share_on_the_guest": 0.49}, "film's_strain_energy_eV": 1.59}, "hops": [{"top_eV": 1.11, "top_is": "the highest point of a pull or a band, as no saddle converged", "neighbours_at_the_top_Å": "H 1.72, C 2.23, O 2.26, O 2.30, O 2.56, O 2.60", "next_site_eV": 0.23, "neighbours_there_Å": "H 1.74, C 2.19, O 2.24, O 2.32, O 2.33, O 2.37", "guest_moves_Å": 2.5, "film's_largest_move_Å": 5.4, "lesser_sites_passed": 1}, {"top_eV": 1.99, "top_is": "the highest point of a pull or a band, as no saddle converged", "neighbours_at_the_top_Å": "H 1.99, H 2.00, H 2.05, O 2.27, O 2.32, O 2.36", "next_site_eV": 0.64, "neighbours_there_Å": "H 1.74, H 2.00, O 2.25, H 2.26, C 2.29, O 2.33, O 2.47", "guest_moves_Å": 1.5, "film's_largest_move_Å": 2.4, "lesser_sites_passed": 2}, {"top_eV": 1.58, "top_is": "the highest point of a pull or a band, as no saddle converged", "neighbours_at_the_top_Å": "H 1.79, C 2.13, H 2.21, O 2.22", "next_site_eV": 0.92, "neighbours_there_Å": "H 1.76, H 2.12, C 2.15, O 2.20, O 2.32, O 2.54", "guest_moves_Å": 3.1, "film's_largest_move_Å": 2.9}, {"top_eV": 1.76, "neighbours_at_the_top_Å": "H 1.99, O 2.23, O 2.27, O 2.54, O 2.89", "next_site_eV": 0.85, "neighbours_there_Å": "H 1.73, C 2.22, O 2.22, O 2.30, O 2.35, O 2.86", "guest_moves_Å": 1.7, "film's_largest_move_Å": 4.9, "lesser_sites_passed": 4}, {"top_eV": 1.76, "top_is": "the highest point of a pull or a band, as no saddle converged", "neighbours_at_the_top_Å": "H 1.71, C 2.16, H 2.23, O 2.24, H 2.26, H 2.34, O 2.84", "next_site_eV": 1.28, "neighbours_there_Å": "H 1.74, C 2.15, H 2.22, O 2.35, O 2.37, H 2.45", "guest_moves_Å": 1.8, "film's_largest_move_Å": 3.2, "lesser_sites_passed": 2}, {"top_eV": 1.67, "neighbours_at_the_top_Å": "H 1.77, C 2.17, O 2.18, H 2.38, H 2.48, H 2.49", "next_site_eV": 1.51, "neighbours_there_Å": "H 1.75, C 2.17, H 2.21, O 2.26, H 2.36, H 2.51, H 2.55", "guest_moves_Å": 1.8, "film's_largest_move_Å": 2.4, "lesser_sites_passed": 2}], "film's_bonds_changed_at_the_end": {"broken": {"C–H": 1}, "made": {"C–H": 1}}, "lasting_change_in_the_film_eV": 0.0}}}, "doubts": ["Some of these results are doubtful; see the notes after them."], "notes_on_the_results": {"doubts": ["The highest top in cell 1 is the highest point of a pull or a band, as no saddle converged, so it's rough.", "In cell 2 the guest leaves the film damaged, so a lower way probably exists, which may be a collective one.", "The highest top in cell 3 is the highest point of a pull or a band, as no saddle converged, so it's rough.", "In cell 3 the single points put the barrier far from the search's own, so an electronic state probably differs.", "In the single step over the highest top in cell 3, one of the film's atoms moves 3.5 Å, and the guest only 0.2 Å. That may be what frees the guest, or a lower chain may avoid it."]}, "run_times": ["further relaxations at one charge, in r²SCAN at the searches' cutoff, in our DFT code, 3 runs (144 atoms): 182 to 204 s each on one H100.", "a stretch of the search for hops, in r²SCAN at the searches' cutoff, in our DFT code, 6 runs (144 atoms): 590 to 2,968 s each on one H100.", "searches for saddles and their ends with a learned potential, and not DFT, 6 runs (144 atoms): 594 to 973 s each on one shared H100.", "single points in r²SCAN, with the search for lower states, in our DFT code, 11 runs (143 to 144 atoms): 47 to 838 s each on 8 vCPUs (AMD EPYC 9755).", "single points in r²SCAN, then r²SCAN+rVV10, then PBEsol, with the search for lower states, in our DFT code, 7 runs (144 atoms): 218 to 462 s each on 8 vCPUs (AMD EPYC 9755).", "single points in HSE06, then DD-PBE0, with the search for lower states, in our DFT code, 7 runs (144 atoms): 39 to 61 s each on one H100.", "relaxations of the film with the guest taken out, in r²SCAN at the searches' cutoff, in our DFT code, 3 runs (143 atoms): 443 to 549 s each on 4 vCPUs (AMD EPYC 9755).", "saddles from proposed paths, in r²SCAN at the searches' cutoff, in our DFT code (144 atoms): 304 s on one H100.", "bands that could complete a lower chain, in r²SCAN at the searches' cutoff, in our DFT code (144 atoms): 57 s on one H100."]}